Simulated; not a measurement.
{"formula": "ThIr2Ge2", "space_group": "P4/nmm", "property": "relaxed structure and formation energy", "method": {"name": "r²SCAN", "program": "our DFT code", "known_error": "On alloys and other crystals with few anions or none in our tests, it missed measured formation enthalpies by 0.05 eV per atom and volumes by 1.5% on average. Its competing phases and elements may have used one too. Put on one zero, their energies agreed within 0.13 meV per atom in nine of ten, but about one magnetic run in fifty ended in another state."}, "notes": ["A learned potential took the relaxation's first steps, and DFT finished it. No distortion of lower symmetry was looked for, except any that an order of spins or orbitals brings, so the crystal may be unstable against one.", "The values with spin–orbit coupling rest on a further run, with no atom moved. All the others leave it out. In our tests on ThN and ThTe, the coupling raised the formation energy by 0.01 eV per atom in our DFT code, but by 0.06 and 0.03 in VASP.", "The hull is built from a list of measured and predicted phases of these elements, in the same method. Most of those were relaxed by a learned potential and then loosely by DFT, which in a few left the potential's cell as it was.", "In our tests the cohesive energies of 22 transition metals missed by 0.4 eV per atom on average, and a compound carries its elements' errors in proportion.", "In our tests the cohesive energies of Th to Cm missed by up to 1 eV per atom.", "The states at the Fermi level are averaged over about 0.1 eV.", "A label such as Ir1 counts that element's sites, in the structure's order.", "The formation energy is relative to fcc Th, fcc Ir and diamond Ge.", "Thorium has no stable isotope, so this crystal is radioactive."], "values": {"formation_energy_eV_per_atom": -0.886, "energy_above_hull_meV_per_atom": 0, "cohesive_energy_eV_per_atom": 6.48, "band_gap_eV": 0.0, "states_at_fermi_level_per_eV_per_atom": 0.55, "unenhanced_sommerfeld_coefficient_mJ_per_K2_per_mol_of_atoms": 1.31, "density_g_per_cm3": 13.78, "volume_Å3_per_atom": 18.35, "magnetic_order": "none", "formation_energy_with_spin_orbit_eV_per_atom": -0.879, "band_gap_with_spin_orbit_eV": 0.0, "states_at_fermi_level_with_spin_orbit_per_eV_per_atom": 0.53, "dimensions_of_bonding": 3, "is_polar": false, "nearest_neighbours_Å": {"Ir–Ge": 2.44, "Th–Ir": 3.24}, "neighbours": {"Th": "8 Ir (4 at 3.24 and 4 at 3.34 Å) and 8 Ge (4 at 3.26 and 4 at 3.27 Å) [1 more Ge at 3.91 Å]", "Ir1": "4 Ge at 2.51 Å, 4 Ir at 3.01 Å and 4 Th at 3.34 Å", "Ir2": "5 Ge (1 at 2.44 and 4 at 2.49 Å) and 4 Th at 3.24 Å", "Ge1": "4 Ir at 2.49 Å, 4 Ge at 3.01 Å and 4 Th at 3.27 Å", "Ge2": "5 Ir (1 at 2.44 and 4 at 2.51 Å) and 4 Th at 3.26 Å [1 more Th at 3.91 Å]"}, "lowest_mixture_of_other_formulas": [{"formula": "ThIr3Ge2", "space_group": "C2/m", "share_of_atoms": 0.436, "formation_energy_eV_per_atom": -0.737, "structure_is_from": "Alexandria"}, {"formula": "Th2Ir3Ge5", "space_group": "Ibam", "share_of_atoms": 0.364, "formation_energy_eV_per_atom": -0.811, "structure_is_by_analogy": true}, {"formula": "Th3Ir4Ge4", "space_group": "C2/m", "share_of_atoms": 0.2, "formation_energy_eV_per_atom": -0.955, "structure_is_from": "Alexandria"}], "energy_above_that_mixture_meV_per_atom": -79}, "structure": {"origin_choice": 2, "cell": {"a": 4.26, "c": 10.115}, "sites": [["Th", "2c", 0.25, 0.25, 0.2542], ["Ir", "2a", 0.75, 0.25, 0], ["Ir", "2c", 0.25, 0.25, 0.6273], ["Ge", "2b", 0.75, 0.25, 0.5], ["Ge", "2c", 0.25, 0.25, 0.8682]], "relaxed_in": "r²SCAN", "before_relaxation": {"source": "a calculated one from the Materials Project", "space_group": "P4/nmm", "origin_choice": 2, "cell": {"a": 4.262, "c": 10.123}, "sites": [["Th", "2c", 0.25, 0.25, 0.2574], ["Ir", "2a", 0.75, 0.25, 0], ["Ir", "2c", 0.25, 0.25, 0.6282], ["Ge", "2b", 0.75, 0.25, 0.5], ["Ge", "2c", 0.25, 0.25, 0.8689]]}}, "notes_on_the_results": {"notes": ["Learned potentials relaxed some other structures of this formula and put them higher, and DFT didn't calculate them. The nearest is in space group I4/mmm, and is estimated to lie about 75 meV per atom higher.", "The relaxed crystal is itself among the listed phases, one from the Materials Project, and the Materials Project or the COD lists a sample in its space group.", "No lower state came from starting with parallel or opposed spins. The first, coarse run had moments, which died in the relaxation."]}, "run_times": {"relaxation_and_ground_state": ["Our DFT code, r²SCAN single point, 8 runs (10 atoms): from 9 s (192 k-points, light settings) to 29 s (192 k-points, spin-polarised, light settings) on 4 vCPUs (AMD EPYC), summing to 2.3 min.", "Our DFT code, r²SCAN single point, 4 runs (20 atoms, spin-polarised, light settings): from 14 s (98 k-points) to 25 s (96 k-points) on 16 vCPUs (AMD EPYC), summing to 76 s.", "Our DFT code, r²SCAN relaxation, 2 runs (10 atoms, 200 k-points, spin-polarised, 6 steps): 24 s each on 16 vCPUs (AMD EPYC).", "Our DFT code, r²SCAN single point with band energies (10 atoms, 256 k-points, bands at 126 k-points): 8 s on 16 vCPUs (AMD EPYC).", "Our DFT code, r²SCAN single point with density of states (10 atoms, 147 k-points, 1,176-point k-mesh for the density of states): 26 s on 4 vCPUs (AMD EPYC).", "Our DFT code, r²SCAN+SOC single point with density of states (10 atoms, 147 k-points, 1,176-point k-mesh for the density of states): 27 s on 16 vCPUs (AMD EPYC).", "Together these used 53 vCPU-minutes."]}}